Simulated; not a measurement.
{"formula": "Rb2WBr5Cl", "space_group": "Fmm2", "property": "effective masses", "method": {"name": "r²SCAN+U+rVV10 without spin–orbit coupling or phonons, as the bare bands' conductivity masses, averaged over each edge's carriers at 300 K", "program": "The DFT code and BoltzTraP2 26.3.1"}, "notes": ["A carrier's mass is the harmonic mean over directions.", "The distance to the next band is the least at one k-point, among the states within 0.1 eV of the edge.", "Spin–orbit coupling on its heavy atoms can change the masses markedly.", "The moments are held in their order, which a real crystal may have lost at 300 K. Another order, even of nearly the same energy, can halve or double a heavy mass.", "Values are capped at 50 mₑ. A heavier mass is only rough, and the interpolation's noise can make it far too light.", "These masses can depend strongly on the U, and with the same U two codes differed by a quarter in one of our tests. Real carriers in such a crystal may hop as small polarons, which are left out.", "The remaining notes are on the crystal's structure and ground state.", "The magnetic orders were compared without spin–orbit coupling, which is strong on W, and can change which is lowest.", "r²SCAN+U+rVV10 can choose the wrong magnetic order, or give one to a crystal that really has none.", "With a U, an order of the d orbitals can distort a crystal far more than it really does."], "caution": "Some of these results are doubtful; see the notes after them.", "structure": {"cell": {"a": 10.269, "b": 10.808, "c": 10.133}, "sites": [["Rb", "8b", 0.25, 0.25, 0], ["W", "4a", 0, 0, 0.2483], ["Br", "4a", 0, 0, 0.4984], ["Br", "8c", 0, 0.2396, 0.2492], ["Br", "8d", 0.2472, 0, 0.2514], ["Cl", "4a", 0, 0, 0.014]], "relaxed_in": "r²SCAN+U+rVV10 (U = 3 eV on W)", "starting_structure": "a calculated one from the Alexandria database"}, "values": {"electron_mass_mₑ": 1.5, "electron_masses_by_direction_mₑ": {"along a": 0.97, "along c": 1.0, "along b": "over 50"}, "electron_density_of_states_mass_mₑ": 2.4, "effective_density_of_conduction_states_at_300_K_per_cm3": 9.1e+19, "distance_to_the_next_conduction_band_of_its_spin_eV": 1.03, "hole_mass_mₑ": 6.4, "hole_masses_by_direction_mₑ": {"along b": 4.5, "along c": 6.6, "along a": 11}, "hole_density_of_states_mass_mₑ": 8.4, "effective_density_of_valence_states_at_300_K_per_cm3": 6.2e+20, "distance_to_the_next_valence_band_of_its_spin_eV": 0.0}, "ground_state": {"method": "r²SCAN+U+rVV10", "program": "dft", "energy_above_hull_meV_per_atom": 1, "magnetic_order": "antiferromagnetic"}, "notes_on_the_results": {"notes": ["Electrons: 0.97 mₑ along a, 1.03 along c and 11000 along b, with a harmonic mean of 1.50. Their density-of-states mass, with all bands and valleys, is 2.35 mₑ. At the edge's own wavevector, the next band of its spin lies 1.04 eV higher. Among the states within 0.1 eV of the edge, that vertical distance falls to about 1.03 eV.", "The magnetic cell is twice as large as the crystal's primitive cell. That folds the bands, so the next band can be the same one, brought from another wavevector.", "The remaining notes are on the crystal's structure and ground state.", "The crystal's relaxation began in space group I4mm with 9 atoms in the primitive cell, and didn't keep that symmetry.", "The gap in r²SCAN+U+rVV10 may be too narrow, but a U on Mo or W can also open a gap in a crystal that is really a metal."], "on_the_method": {"known_error": "We have no test on magnets or on bands as narrow as its holes', whose masses depend strongly on the functional and the U, and whose real carriers often hop as small polarons."}}, "run_times": {"this_property": ["r²SCAN+U+rVV10 single point with band energies, 5 runs (18 atoms, 72 k-points, spin-polarised): from 46 s (bands at 33 k-points) to 3.4 min (bands at 320 k-points) on 16 vCPUs (Intel Xeon), summing to 14 min.", "BoltzTraP2, band interpolation and Boltzmann transport (18 atoms, 14 bands, 479 irreducible k-points): 4 s on 4 vCPUs (AMD EPYC).", "Together these used 3.7 vCPU-hours."]}}